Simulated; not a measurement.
{"formula": "Li3BiZn2O6", "space_group": "C2/m", "property": "orbital make-up of the electronic states", "method": {"name": "r²SCAN, with Löwdin's projections of the states", "program": "our DFT code", "known_error": "In our tests on 61 crystals, our DFT code and VASP agreed within 0.05 eV on a centre and 1 point on a share nine times in ten, but another choice of orbitals often changes a share by 10 to 60% of itself, and typically moves a centre by 0.1 eV, or by 0.3 for an early metal's d and 0.7 for a metal's p."}, "notes": ["Our DFT code projects the states on free atoms' orbitals, made orthogonal by Löwdin's method, and our own script averages over energy, so counts and shares are approximate.", "A shell's centre is the mean energy of the middle 80% of its filled states, over all its element's atoms, and its marks are the means around their 10% and 90% points. Its count includes its share of the bonds, so a formally empty shell has one too.", "What a shell has below the lowest energy that is counted, as in the 2s bands of N, O and F, is left out, so its count can be short.", "In our tests against measurement (in arXiv:1505.05245 and arXiv:2007.11150), r²SCAN put the d states of Zn and Cd 1.6 to 3.2 eV too high.", "Energies are from the valence-band top, and states are counted down to −12 eV, or −17 for Bi 6s and Zn 3d. A shell may have gaps between its marks, so its centre is a mean and needn't be a level. Weight in a distant band can pull a mark far out, and the centre too.", "The shares of the highest filled and the lowest empty state are means over any states that are degenerate with them. Those within 0.3 eV can differ, since a flatter band nearby can outweigh that state.", "The rest of the states lies in shells that aren't named, such as most elements' outer s, or in no orbital, as between the atoms. At the lowest empty state it is so large that the named shells are a poor description. Most metals' empty p shells aren't projected on, so their neighbours' counts and shares take in part of that weight.", "These states are calculated without spin–orbit coupling, which would split Bi 6p.", "The remaining notes are on the crystal's structure and ground state.", "The gap of an oxide of Zn, Cd, In or tetravalent Sn in r²SCAN is often half the real one."], "structure": {"cell": {"a": 5.317, "b": 9.213, "c": 5.226, "beta": 109.61}, "sites": [["Li", "2a", 0, 0, 0], ["Li", "4g", 0, 0.3213, 0], ["Bi", "2d", 0, 0.5, 0.5], ["Zn", "4h", 0, 0.1662, 0.5], ["O", "4i", 0.2487, 0, 0.7348], ["O", "8j", 0.2425, 0.3354, 0.7395]], "relaxed_in": "r²SCAN", "starting_structure": "a calculated one, made by putting other elements into a structure from the Materials Project or the Crystallography Open Database and relaxing it with the learned potential PET-OMat"}, "values": {"filled_shells": {"Bi 6s": {"electrons_per_atom": 1.0, "centre_eV": -8.85, "lower_mark_eV": -8.9, "upper_mark_eV": -7.9}, "Bi 6p": {"electrons_per_atom": 1.1, "centre_eV": -4.3, "lower_mark_eV": -5.4, "upper_mark_eV": -2.5}, "Zn 3d": {"electrons_per_atom": 10.0, "centre_eV": -4.31, "lower_mark_eV": -5.1, "upper_mark_eV": -2.2}, "O 2p": {"electrons_per_atom": 5.2, "centre_eV": -2.28, "lower_mark_eV": -5.0, "upper_mark_eV": -0.4}}, "shares_within_0.3_eV_of_the_valence_band_top_percent": {"O 2p": 83, "Zn 3d": 15, "the rest": 2}, "shares_within_0.3_eV_of_the_conduction_band_bottom_percent": {"O 2p": 46, "Bi 6s": 18, "Zn 3d": 1, "the rest": 35}, "shares_of_the_highest_filled_state_percent": {"O 2p": 84, "Zn 3d": 15, "the rest": 1}, "shares_of_the_lowest_empty_state_percent": {"O 2p": 41, "Bi 6s": 17, "Zn 3d": 1, "the rest": 42}}, "ground_state": {"method": "r²SCAN", "program": "our DFT code", "energy_above_hull_meV_per_atom": 18, "magnetic_order": "none"}, "run_times": {"this_property": ["Our DFT code, r²SCAN single point with density of states (12 atoms, 180 k-points, 1,859-point k-mesh for the density of states): 14 s on 16 vCPUs (Intel Xeon)."]}}